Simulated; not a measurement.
{"formula": "Na4OBr2", "space_group": "I4/mmm", "property": "electric field gradients and quadrupole couplings", "method": {"name": "r²SCAN", "program": "dft", "known_error": "In our tests on 74 crystals, 83 quadrupole couplings of various elements lay typically 10% from the measured ones, and within 25% four times in five, though small ones can be far off."}, "notes": ["The gradients are for atoms at rest. Vzz is the tensor's principal value of largest size. A coupling is the size of eQVzz/h, for the isotope's tabulated quadrupole moment Q (Stone, IAEA, INDC(NDS)-0833, 2021). A site's number counts its element's sites in the structure's order.", "The remaining notes are on the crystal's structure and ground state.", "The gap in r²SCAN is typically 20 to 30% too narrow, by our tests."], "structure": {"cell": {"a": 4.484, "c": 14.853}, "sites": [["Na", "4c", 0, 0.5, 0], ["Na", "4e", 0, 0, 0.1521], ["O", "2a", 0, 0, 0], ["Br", "4e", 0, 0, 0.3495]], "relaxed_in": "r²SCAN", "starting_structure": "a measured one from the Crystallography Open Database"}, "values": {"sites": {"Na1": {"Vzz_1e21_V_per_m2": -4.63, "asymmetry": 0.0, "isotope": "23Na", "quadrupole_coupling_size_MHz": 11.7, "highest_NQR_line_MHz": 5.83}, "Na2": {"Vzz_1e21_V_per_m2": -2.42, "asymmetry": 0.0, "isotope": "23Na", "quadrupole_coupling_size_MHz": 6.09, "highest_NQR_line_MHz": 3.04}, "O": {"Vzz_1e21_V_per_m2": 0.64, "asymmetry": 0.0, "isotope": "17O", "quadrupole_coupling_size_MHz": 0.395, "highest_NQR_line_MHz": 0.119}, "Br": {"Vzz_1e21_V_per_m2": -0.28, "asymmetry": 0.0, "Vzz_axis": "along c (towards a neighbouring Na)", "isotope": "79Br", "quadrupole_coupling_size_MHz": 2.08, "highest_NQR_line_MHz": 1.04}}}, "ground_state": {"method": "r²SCAN", "program": "dft", "energy_above_hull_meV_per_atom": 1, "magnetic_order": "none"}, "notes_on_the_results": {"notes": ["By Löwdin's projections, Br's p orbital along the axis of Vzz holds 1.91 electrons, and the two across it 1.91 each on average. These counts move charge from anions to cations, so they compare only between sites with like neighbours, and to about 0.03 electron. In our tests an imbalance of under 0.2 electron followed the gradient poorly."]}, "run_times": {"this_property": ["r²SCAN single point with electric field gradients (7 atoms, 243 k-points): 4 s on 4 vCPUs (AMD EPYC).", "r²SCAN single point (7 atoms, 243 k-points): 4 s on 4 vCPUs (AMD EPYC).", "Together these used 32 vCPU-seconds."]}}